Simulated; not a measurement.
{"formula": "Ba6Bi2NS", "space_group": "Fm-3m", "property": "plasma frequency and Fermi velocity", "method": {"name": "r²SCAN+rVV10", "program": "The DFT code and BoltzTraP2 26.3.1", "known_error": "In our tests on 28 metals, its plasma frequencies missed the measured ones by 13% in the median and were mostly too high, most of all in the magnets Fe and FeSn, at 1.7 and 2.6 times the measured."}, "notes": ["BoltzTraP2 interpolated the bands from 145 irreducible k-points. The sums over the Fermi surface are at 300 K, without spin–orbit coupling. The plasma frequency is Drude's, unscreened. All electrons are taken to have one mean free path λ, which isn't calculated. Correlations that make electrons heavier are left out."], "structure": {"cell": {"a": 11.422}, "sites": [["Ba", "24e", 0.2361, 0, 0], ["Bi", "8c", 0.25, 0.25, 0.25], ["N", "4a", 0, 0, 0], ["S", "4b", 0.5, 0.5, 0.5]], "relaxed_in": "r²SCAN+rVV10", "starting_structure": "a calculated one from the Alexandria database"}, "values": {"plasma_frequency_eV": 2.35, "rms_fermi_velocity_1e5_m_per_s": 4.1, "resistivity_times_mean_free_path_1e-16_ohm_m2": 37.9}, "ground_state": {"method": "r²SCAN+rVV10", "program": "dft", "energy_above_hull_meV_per_atom": 102, "magnetic_order": "none"}, "notes_on_the_results": {"notes": ["On their own k-mesh, these sums have 0.47 states per eV and atom at the Fermi level."]}, "run_times": {"this_property": ["r²SCAN+rVV10 single point with band energies, 2 runs (10 atoms, 5×5×5 k-mesh): 12 s (bands at 16 k-points) and 22 s (bands at 29 k-points) on 4 vCPUs (Intel Xeon).", "r²SCAN+rVV10 single point with band energies, 5 runs (10 atoms, 5×5×5 k-mesh): from 9 s (bands at 72 k-points) to 32 s (bands at 320 k-points) on 16 vCPUs, summing to 1.7 min.", "BoltzTraP2, band interpolation and Boltzmann transport, 4 runs (10 atoms, 6 bands): from 3 s (145 irreducible k-points) to 5 s (29 irreducible k-points) on 4 vCPUs (AMD EPYC), summing to 16 s.", "Together these used 30 vCPU-minutes."]}}